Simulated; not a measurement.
{"molecule": "Ru(CO)2", "what": "The cross section and rate for the ionisation of dicarbonylruthenium by electrons, with its polarisability, in the gas", "formula": "C2O2Ru", "ligands": {"CO": "carbonyl"}, "about": "Each species is calculated as one molecule in vacuum, in its lowest form found. Molecules are chosen to fill series, and some have never been made.", "series": ["The ions of M(CO)2, in the gas", "The ions of Ru(CO)L (L neutral), in the gas", "The ions of RuL2 (L neutral), in the gas", "The ions of Ru(allyl)ₙ(CO)2, in the gas", "The ions of RuHₙ(CO)2, in the gas", "The ions of RuFₙ(CO)2, in the gas", "The ions of RuClₙ(CO)2, in the gas", "The ions of RuBrₙ(CO)2, in the gas", "The ions of RuIₙ(CO)2, in the gas", "The ions of Ru(acac)ₙ(CO)2, in the gas", "The ions of Ru(Me-amd)ₙ(CO)2, in the gas", "The ions of Ru(CO)ₙ, in the gas", "The ions of Ru(CO)₂₋ₙ(PF3)ₙ, in the gas"], "method": {"structure": "The lowest form found of the neutral, a singlet, from starts that the learned potential OrbMol-v2 proposed. It was relaxed in ωB97X-D3(BJ), in PySCF.", "cross_section": "The binary-encounter-Bethe (BEB) model of Kim and Rudd (Phys. Rev. A 50, 3954), a formula with no fitted constant, on the binding and kinetic energies of Hartree–Fock orbitals from PySCF 2.15.1. Those are in def2-TZVP. The level with the largest share (98%) of the orbital that ωB97X-D3(BJ)'s ion lacks is moved to ωB97M-V's vertical ionisation energy, as is any that lies above that, and the others keep Hartree–Fock's energies, which are often too deep. The rates depend strongly on those levels, so they're rougher than the peak. It's the total over all the ions that a collision gives, but leaves out excitation followed by autoionisation. Orbitals of like energies are listed together. Atoms beyond Ne have that basis uncontracted, and SBKJC core potentials, after Huo and Kim (Chem. Phys. Lett. 319, 576). Ionisation from those cores is left out.", "on_G₀W₀'s_levels": "The same sum, on ωB97X-D3(BJ)'s orbitals in that basis, with their binding energies from PySCF's G₀W₀ (density-fitted, by analytic continuation), and with no level moved. Each estimates a band of the photoelectron spectrum, without spin–orbit coupling, though beyond about 20 eV a real band often breaks up into satellites. Levels that DFT puts deeper than 40 eV only keep DFT's energies, and are marked so. A level's make-up is Löwdin's, in the free atoms' orbitals.", "dipole_and_polarisability": "ωB97M-V without its VV10 term, in PySCF, with all electrons in x2c-TZVPPall and diffuse functions. The polarisability is the electronic part alone, from the dipole in small static fields."}, "checks_against_measurements": ["On 1 measured peak cross section of a transition metal's compound, BEB on Hartree–Fock's levels is off by 0.30 Å² (2.0%), but that is too few to judge. BEB on G₀W₀'s levels is off by 9.7%.", "The rates, and the cross sections away from the peak, aren't checked.", "On 23 measured first photoelectron bands of transition metals' compounds (mostly closed shells), G₀W₀ is off by a mean of 0.25 eV (2.6%) and at most 0.7 eV, which passes the limit of 5% that was set beforehand. Their deeper levels aren't checked.", "On 16 measured polarisabilities (of hydrides, halides, three metallocenes and OsO4), ωB97M-V is off by a mean of 0.31 Å³ (3.6%), which passes the limit of 6% that was set beforehand, as do its trends. It had no case like this one, so this counts as unchecked."], "vertical_ionisation_energy_eV": {"ωB97M-V": 7.45, "PBE0-D3(BJ)": 7.56, "r²SCAN-D4": 7.63, "B2GP-PLYP-D3(BJ)": 7.89, "CCSD(T)": 7.74}, "Hartree–Fock_orbitals_[binding_eV,kinetic_eV,electrons]": [[8.3, 56.4, 2, "moved to the ionisation energy"], [9.6, 60.6, 4], [10.8, 61.4, 2], [16.0, 55.8, 2], [16.8, 51.9, 6], [17.1, 54.7, 2], [17.5, 51.5, 2], [21.2, 67.9, 4], [40.0, 77.0, 4], [59.0, 59.1, 6], [86.2, 36.9, 2], [309.0, 436.2, 4], [561.0, 794.4, 4]], "BEB_cross_section_Å²": {"8 eV": 0.0962, "10 eV": 0.543, "12 eV": 1.35, "15 eV": 2.52, "20 eV": 4.5, "30 eV": 7.81, "50 eV": 10.7, "70 eV": 11.5, "100 eV": 11.5, "200 eV": 9.62, "500 eV": 5.92, "1000 eV": 3.66}, "its_peak": {"eV": 84, "Å²": 11.6}, "BEB_rate_coefficient_for_Maxwellian_electrons_m³_per_s": {"kT = 2 eV": {"value": 7e-16, "with_the_methods'_highest_and_lowest_ionisation_energies": [5.8e-16, 7e-16]}, "kT = 3 eV": {"value": 3.9e-15, "with_the_methods'_highest_and_lowest_ionisation_energies": [3.5e-15, 3.9e-15]}, "kT = 5 eV": {"value": 1.9e-14, "with_the_methods'_highest_and_lowest_ionisation_energies": [1.8e-14, 1.9e-14]}, "kT = 10 eV": {"value": 8.4e-14, "with_the_methods'_highest_and_lowest_ionisation_energies": [8.1e-14, 8.4e-14]}}, "on_G₀W₀'s_levels": {"G₀W₀_levels_[binding_eV,kinetic_eV,electrons,make-up]": [[7.3, 55.4, 2, "79% Ru 4d"], [8.6, 61.7, 4, "80% Ru 4d"], [9.8, 62.5, 2, "72% Ru 4d, 23% O 2p"], [14.8, 56.4, 4, "50% O 2p, 23% C 2p"], [15.1, 52.2, 4, "62% O 2p, 31% C 2p"], [15.4, 58.4, 2, "36% O 2p, 22% Ru 4d"], [15.7, 50.2, 2, "50% O 2p, 35% C 2p"], [18.4, 66.8, 4, "42% O 2p, 25% C 2s"], [33.9, 78.1, 4, "57% O 2s"], [51.4, 60.1, 2, "99% Ru 4p", "DFT's"], [52.8, 59.4, 4, "97% Ru 4p", "DFT's"], [75.7, 37.2, 2, "95% Ru 4s", "DFT's"], [282.5, 435.4, 4, "99% C 1s", "DFT's"], [524.4, 793.7, 4, "100% O 1s", "DFT's"]], "BEB_cross_section_Å²": {"8 eV": 0.142, "10 eV": 0.879, "12 eV": 1.89, "15 eV": 3.2, "20 eV": 5.85, "30 eV": 9.55, "50 eV": 12.6, "70 eV": 13.4, "100 eV": 13.3, "200 eV": 11.0, "500 eV": 6.69, "1000 eV": 4.12}, "its_peak": {"eV": 80, "Å²": 13.5}, "BEB_rate_coefficient_for_Maxwellian_electrons_m³_per_s": {"kT = 2 eV": 9.9e-16, "kT = 3 eV": 5.3e-15, "kT = 5 eV": 2.5e-14, "kT = 10 eV": 1e-13}, "agreement": "Its first level, at 7.25 eV, is 3% below ωB97M-V's vertical ionisation energy without its spin–orbit shift. Its peak is 16% above that on Hartree–Fock's levels, and its rate at kT = 3 eV is 36% above theirs."}, "in_ωB97M-V": {"dipole_moment_D": 4.46, "mean_polarisability_Å³": 10.3}, "atoms_in_ωB97X-D3(BJ)_Å": "Ru 0.000 0.000 0.000; C 1.240 1.160 -0.580; O 2.034 1.903 -0.956; C 0.811 0.134 1.595; O 1.329 0.217 2.619", "run_times": ["ωB97X-D3(BJ) relaxations of a neutral species, with its vibrations, and its single points in four functionals and with spin–orbit coupling, and its ions at that structure, its Hartree–Fock orbitals and its dipole in small fields, in PySCF (5 atoms): 616 s on 4 vCPUs (AMD EPYC).", "ωB97X-D3(BJ) single points of a neutral and its cation, with the neutral's Hartree–Fock orbitals and G0W0 levels, in PySCF (5 atoms): 42 s on 4 vCPUs (Intel Xeon)."]}